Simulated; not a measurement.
{"formula": "Y6Ag5Ga", "space_group": "Cmmm", "property": "optical response and colour of a metal", "method": {"name": "r²SCAN", "program": "dft", "known_error": "In our tests on 21 metals, its reflectance near 633 nm missed the measured one by 4 percentage points in the median, but by 19 to 28 in copper, TiN and AuAl₂, and in an earlier test by 38 in VN."}, "notes": ["The spectrum is that of independent particles, without local fields or spin–orbit coupling. The free electrons' damping isn't calculated, but taken as 0.1 eV. The transitions between bands are smeared by 0.1 eV, and their lifetimes, which would smooth peaks and dips, are left out.", "A reflectance is a flat surface's at normal incidence, and the colour is that of its mirror reflection in daylight. They and ε are means over polarisations. The film is free-standing and has that mean ε, and the sunlight is AM1.5G. The sphere is far smaller than the wavelength, and a value for a range is a mean over photon energy. The dip is the lowest clear local minimum from 390 to 750 nm, and its place is only rough.", "r²SCAN puts the filled d bands of Ag too high, so any transitions from them begin too low, in a true metal by some tenths of an eV.", "The lowest plasmon is taken as the first energy at which ε₁ rises through zero with an ε₂ under 2, or under 5 if that zero is sharp. The strongest peak of energy loss can lie far higher. Over 8 eV ε₁ often grazes zero, so the plasmon can be many eV wide, and another zero could have counted. Its energy hasn't been tested against measurement."], "values": {"unscreened_plasma_energy_of_free_electrons_eV": 3.26, "least_unscreened_plasma_energy_over_polarisations_eV": 3.15, "polarisation_of_plasmon_and_onset": "none, as they are those of the mean ε", "lowest_plasmon_eV": 11.52, "interband_onset_eV": null, "reflectance_percent": {"450 nm": 35, "550 nm": 44, "633 nm": 48, "650 nm": 49}, "permittivity_at_633_nm": {"ε1": -2.6, "ε2": 9.7}, "dip_in_reflectance": {"wavelength_nm": 420, "reflectance_percent": 33}, "interband_ε2": {"0.5 eV": 82, "0.75 eV": 46, "1 eV": 26, "1.25 eV": 15, "1.5 eV": 11, "2 eV": 9.5, "3 eV": 7.6, "5 eV": 4.7}, "plasmonic_quality_−ε1/ε2_at_633_nm": 0.27, "colour_CIELAB": {"L*": 72, "a*": 1, "b*": 10, "C*": 10}, "sunlight_absorbed_by_an_opaque_piece_percent": 43, "daylight_through_a_10_nm_film_percent": 44, "width_of_hyperbolic_range_eV": 0.0, "absorption_of_a_small_sphere_in_water_um2_per_um3": {"400 to 700 nm": 26, "700 to 1350 nm": 8.5}, "mean_interband_ε2_from_800_to_2500_nm": 31}, "structure": {"cell": {"a": 5.099, "b": 15.333, "c": 7.274}, "sites": [["Y", "4k", 0, 0, 0.2517], ["Y", "8n", 0, 0.3343, 0.2504], ["Ag", "2b", 0.5, 0, 0], ["Ag", "4i", 0, 0.1679, 0], ["Ag", "4j", 0, 0.1667, 0.5], ["Ga", "2c", 0.5, 0, 0.5]], "relaxed_in": "r²SCAN", "starting_structure": "a calculated one from the Alexandria database"}, "ground_state": {"method": "r²SCAN", "program": "dft", "energy_above_hull_meV_per_atom": 9, "magnetic_order": "none"}, "notes_on_the_results": {"notes": ["The free electrons' plasma energy is 3.26 eV (3.4 along a, 3.2 along b and 3.2 along c). The mean ε₁ first rises through zero at 2.51 eV, but with an ε₂ of 7.7 that is too damped to count as a plasmon. The lowest zero that is sharp, or has little loss, is the plasmon at 11.52 eV.", "Up to 8 eV, the mean ε₂ of the transitions between bands has local peaks of 9.4 at 3.5 eV and 7.1 at 5.8 eV. It is already over 1 at 0.3 eV, the lowest energy that is looked at, so no onset is given. A clear window, in which it stays under 1 just above the plasmon, is looked for only where the plasmon lies under 5 eV.", "At 633 nm, depending on the polarisation, it reflects 50% along a, 50% along b and 45% along c, a contrast of 5 points.", "Between 0.5 and 5 eV, a small sphere of it in water absorbs with its most prominent peak at 4.88 eV, where its cross-section for each volume is 83 μm² per μm³ and ε is −1.4 + 5.0i for the polarisation that absorbs most. The sphere's plasmon needs ε₁ near −3.5 and a small ε₂.", "From 3.96 eV to 4.15 eV, ε₁ is negative for one polarisation and positive for another, and that is the widest of several such stretches. But to count as hyperbolic it has to be larger in size than ε₂ in both, and no such range is 0.05 eV wide. Within that stretch it comes nearest at 4.04 eV, where ε is −0.06 + 8.6i along a, 0.34 + 8.6i along b and −0.32 + 8.4i along c."]}, "run_times": {"this_property": ["r²SCAN single point with independent-particle optics (12 atoms, 192 k-points, 96-point k-mesh for the optics, 199 bands, k·p interpolation between the k-points): 2.5 min on 4 vCPUs (AMD EPYC)."]}}